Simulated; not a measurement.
{"material": "amorphous Hf₀.₇Ge₀.₃O₁.₄₅N₀.₃₆ on 4H-SiC", "family": "amorphous insulators on GaN and silicon carbide", "design": {"channel": "4H-SiC", "host": "Hf", "guest": "Ge", "share": 0.3, "nitrogen": 0.2}, "what": "one cell of amorphous Hf₀.₇Ge₀.₃O₁.₄₅N₀.₃₆", "formula": "Hf26Ge11N14O53", "method": "Quenched from the melt with the learned potential PET-MAD, which also gave the vibrations, and relaxed with its cell in r²SCAN (our DFT code). The gap with vibrations is from one snapshot, so its difference from the gap at rest is noisy. A gap is at Γ. It passes over one filled level for every 20 anions, and up to as many empty ones that are spread over fewer than ten atoms. The optical permittivity is from r²SCAN in VASP.", "check_against_measurements": {"summary": "Barriers for holes were compared with 18 photoemission values from three groups, mostly of simple oxides on GaN. A change of insulator within one group's values was 0.63 eV off, against 1.03 eV for predicting no change, but among the metal oxides alone it was hardly better than predicting no change. Barriers for electrons failed the same check (1.6 eV off, no better than no change), and oxynitrides, the interface's own dipole and the other properties are unchecked.", "properties": {"barrier for holes": {"bar": "missed, with an error in a change of 0.63 eV, where 0.5 was allowed and predicting no change gives 1.03", "least_change_taken_as_resolved": "0.65 eV"}}, "failed": {"barrier for electrons": "an error in a change of 1.63 eV, against a bar of 0.50 and 1.60 for predicting no change"}}, "known_limit": "Against 12 measured cases on GaN and SiC, ten of this method's conduction edges were within about 0.8 eV, as often high as low. MgO's was about 3 eV too low, and that of an oxide of Al and Ti 1.5 eV too high. So a change in the barrier for electrons between insulators was no better than predicting none.", "caveats": ["By our own rule, a cell is partly crystallised if its cations' strongest Bragg peak is over half a perfect crystal's. Glassy ones have 0.15 to 0.4 of it, and some lie between.", "The hybrid's gaps of these glasses can miss those of real films by about 2 eV either way. Silica's is 9.9 eV against a measured 8.9 (Afanas'ev and Stesmans, 2000), and MgO's barriers on GaN are 2.3 eV for holes and 0.1 for electrons, against a measured 1.2 and 2.8 (Supardan and colleagues, 2019)."], "quench_ps": 14.4, "partly_crystallised": false, "density_g_cm3": 8.004, "optical_permittivity_zz": 4.405, "gap_ev": {"r2scan": 3.426, "hse06": 4.386, "dielectric_dependent_pbe0": 4.932, "dielectric_dependent_pbe0_with_vibrations": 4.372}, "cations": {"Ge": {"anions_around": 4.364, "median_bond_angstrom": 1.816}, "Hf": {"anions_around": 6.346, "median_bond_angstrom": 2.121}}, "largest_force_left_ev_angstrom": 0.044, "structure_from_learned_potential": {"lattice_angstrom": [[11.106, 0.0, 0.0], [0.0, 11.106, 0.0], [0.0, 0.0, 11.106]], "sites_fractional": [["O", 0.9508, 0.9938, 0.9997], ["Ge", 0.4141, 0.3421, 0.1404], ["Hf", 0.2112, 0.8934, 0.7481], ["O", 0.1915, 0.4786, 0.3085], ["Ge", 0.3309, 0.7982, 0.2633], ["O", 0.5648, 0.739, 0.8325], ["O", 0.2326, 0.3045, 0.5264], ["Ge", 0.5014, 0.5273, 0.8334], ["O", 0.3742, 0.6075, 0.4942], ["O", 0.3207, 0.7814, 0.8891], ["Hf", 0.2644, 0.0018, 0.4197], ["O", 0.6347, 0.1023, 0.5116], ["N", 0.5756, 0.8482, 0.0563], ["O", 0.6136, 0.5698, 0.412], ["Hf", 0.5344, 0.0037, 0.1668], ["Hf", 0.157, 0.3734, 0.9364], ["O", 0.4097, 0.5873, 0.7193], ["O", 0.4482, 0.3758, 0.8011], ["Hf", 0.7412, 0.4748, 0.294], ["O", 0.049, 0.6653, 0.438], ["O", 0.027, 0.1269, 0.1875], ["Hf", 0.4563, 0.8983, 0.9101], ["O", 0.2368, 0.2626, 0.7664], ["O", 0.3683, 0.9484, 0.2227], ["N", 0.8507, 0.1218, 0.3908], ["O", 0.6582, 0.6943, 0.6193], ["O", 0.1375, 0.1792, 0.9471], ["O", 0.4629, 0.563, 0.9773], ["O", 0.5031, 0.1457, 0.7696], ["O", 0.4205, 0.4093, 0.4233], ["Hf", 0.9434, 0.7371, 0.322], ["Hf", 0.1829, 0.6832, 0.9675], ["Hf", 0.6233, 0.778, 0.4007], ["O", 0.9889, 0.9091, 0.3255], ["O", 0.4957, 0.9226, 0.7364], ["N", 0.4761, 0.7169, 0.2855], ["O", 0.1015, 0.8364, 0.8971], ["Hf", 0.476, 0.0494, 0.6021], ["O", 0.7949, 0.7261, 0.408], ["Hf", 0.8785, 0.2841, 0.7777], ["O", 0.3034, 0.0087, 0.8565], ["O", 0.9732, 0.225, 0.6258], ["N", 0.4217, 0.5063, 0.1974], ["N", 0.2491, 0.7128, 0.1485], ["O", 0.3249, 0.3141, 0.006], ["Hf", 0.5934, 0.3009, 0.7134], ["Ge", 0.9714, 0.9212, 0.8572], ["O", 0.0059, 0.4008, 0.8159], ["Hf", 0.5412, 0.6633, 0.1037], ["Hf", 0.7678, 0.8888, 0.034], ["Ge", 0.9563, 0.3924, 0.1955], ["O", 0.6729, 0.5958, 0.1867], ["Hf", 0.7181, 0.5207, 0.5821], ["Hf", 0.7167, 0.2388, 0.0448], ["N", 0.8023, 0.3432, 0.1711], ["Hf", 0.7424, 0.6937, 0.8002], ["O", 0.8786, 0.7836, 0.1361], ["O", 0.6564, 0.5161, 0.7971], ["Hf", 0.5047, 0.2445, 0.3962], ["Hf", 0.0519, 0.568, 0.7233], ["N", 0.8224, 0.8587, 0.853], ["N", 0.7673, 0.3386, 0.6396], ["O", 0.0508, 0.3385, 0.0825], ["N", 0.6625, 0.921, 0.2947], ["Hf", 0.2023, 0.6906, 0.5227], ["Ge", 0.4581, 0.5575, 0.3615], ["O", 0.5229, 0.8683, 0.5195], ["O", 0.605, 0.1466, 0.2676], ["Ge", 0.8846, 0.6359, 0.0667], ["O", 0.4241, 0.0779, 0.4231], ["O", 0.0031, 0.3309, 0.3395], ["Hf", 0.3625, 0.1765, 0.8814], ["Ge", 0.7042, 0.058, 0.3709], ["O", 0.1964, 0.5108, 0.0549], ["Ge", 0.2602, 0.5541, 0.1909], ["Hf", 0.1944, 0.3001, 0.3519], ["Hf", 0.3634, 0.4364, 0.6004], ["O", 0.9975, 0.6325, 0.9569], ["O", 0.5561, 0.3098, 0.0805], ["N", 0.2453, 0.8227, 0.396], ["O", 0.7491, 0.6605, 0.9828], ["Ge", 0.0127, 0.1423, 0.0331], ["O", 0.1863, 0.545, 0.8441], ["N", 0.9221, 0.5578, 0.2083], ["Hf", 0.1533, 0.1725, 0.6272], ["N", 0.272, 0.0293, 0.6064], ["N", 0.3537, 0.2517, 0.2608], ["O", 0.7111, 0.058, 0.0689], ["O", 0.4638, 0.246, 0.5799], ["Ge", 0.9913, 0.0653, 0.3315], ["O", 0.8633, 0.5914, 0.6999], ["O", 0.3102, 0.7919, 0.6375], ["O", 0.0518, 0.0026, 0.743], ["O", 0.554, 0.4482, 0.6053], ["Hf", 0.855, 0.2894, 0.4788], ["O", 0.6756, 0.3289, 0.3968], ["O", 0.89, 0.2108, 0.9537], ["Hf", 0.485, 0.7525, 0.663], ["O", 0.1803, 0.5182, 0.6063], ["O", 0.0985, 0.737, 0.6797], ["O", 0.4617, 0.0643, 0.0064], ["O", 0.7046, 0.274, 0.8621], ["O", 0.8418, 0.4755, 0.4494], ["N", 0.1234, 0.1218, 0.4141]]}, "structure_after_r2scan": {"lattice_angstrom": [[10.582, -0.237, 0.133], [-0.237, 11.409, -0.05], [0.133, -0.05, 11.149]], "sites_fractional": [["O", 0.9476, 0.9983, 0.0015], ["Ge", 0.4135, 0.3308, 0.1493], ["Hf", 0.2108, 0.8936, 0.7372], ["O", 0.1685, 0.4423, 0.265], ["Ge", 0.3263, 0.7881, 0.2677], ["O", 0.5586, 0.7362, 0.8319], ["O", 0.217, 0.3012, 0.5486], ["Ge", 0.451, 0.5718, 0.8241], ["O", 0.3542, 0.5985, 0.4652], ["O", 0.3264, 0.8017, 0.8769], ["Hf", 0.2551, 0.9966, 0.4214], ["O", 0.6259, 0.0976, 0.5249], ["N", 0.5845, 0.8432, 0.0564], ["O", 0.6163, 0.5622, 0.4085], ["Hf", 0.5373, 0.0039, 0.1679], ["Hf", 0.1995, 0.3987, 0.9033], ["O", 0.4027, 0.623, 0.6859], ["O", 0.3713, 0.422, 0.7884], ["Hf", 0.7729, 0.4961, 0.2939], ["O", 0.0569, 0.64, 0.432], ["O", 0.9472, 0.1277, 0.1804], ["Hf", 0.484, 0.8984, 0.894], ["O", 0.205, 0.2327, 0.8062], ["O", 0.3729, 0.9392, 0.2448], ["N", 0.849, 0.1122, 0.4131], ["O", 0.6804, 0.6857, 0.6381], ["O", 0.1747, 0.1035, 0.0095], ["O", 0.407, 0.6086, 0.9732], ["O", 0.4897, 0.1846, 0.8007], ["O", 0.4085, 0.4025, 0.418], ["Hf", 0.0052, 0.7383, 0.3018], ["Hf", 0.1941, 0.6953, 0.9672], ["Hf", 0.6594, 0.759, 0.342], ["O", 0.9869, 0.9132, 0.3097], ["O", 0.5448, 0.9352, 0.72], ["N", 0.4729, 0.7054, 0.2656], ["O", 0.1055, 0.8417, 0.8982], ["Hf", 0.4536, 0.081, 0.6387], ["O", 0.8292, 0.698, 0.3688], ["Hf", 0.876, 0.3016, 0.7828], ["O", 0.3431, 0.0087, 0.8087], ["O", 0.9546, 0.2224, 0.6355], ["N", 0.4213, 0.4953, 0.1863], ["N", 0.2218, 0.703, 0.162], ["O", 0.3356, 0.3155, 0.0059], ["Hf", 0.5758, 0.3404, 0.7474], ["Ge", 0.9662, 0.9178, 0.8665], ["O", 0.0268, 0.4081, 0.8144], ["Hf", 0.5558, 0.6624, 0.0831], ["Hf", 0.7849, 0.9089, 0.0684], ["Ge", 0.9908, 0.3909, 0.1914], ["O", 0.6819, 0.6181, 0.2011], ["Hf", 0.7193, 0.5209, 0.5781], ["Hf", 0.7336, 0.247, 0.0513], ["N", 0.8186, 0.3632, 0.1671], ["Hf", 0.7418, 0.6837, 0.815], ["O", 0.8982, 0.7744, 0.1274], ["O", 0.6024, 0.5126, 0.8282], ["Hf", 0.5057, 0.2408, 0.4092], ["Hf", 0.0468, 0.5791, 0.7386], ["N", 0.8139, 0.8436, 0.8779], ["N", 0.7499, 0.3472, 0.6488], ["O", 0.0757, 0.311, 0.0717], ["N", 0.6912, 0.9231, 0.2688], ["Hf", 0.2026, 0.6914, 0.5236], ["Ge", 0.4589, 0.5505, 0.3464], ["O", 0.5718, 0.8251, 0.4802], ["O", 0.5976, 0.128, 0.2882], ["Ge", 0.8913, 0.6305, 0.0621], ["O", 0.4147, 0.0816, 0.4508], ["O", 0.9982, 0.3172, 0.3428], ["Hf", 0.3361, 0.1472, 0.9245], ["Ge", 0.698, 0.044, 0.3862], ["O", 0.1817, 0.515, 0.0396], ["Ge", 0.2544, 0.5446, 0.175], ["Hf", 0.1961, 0.2917, 0.3671], ["Hf", 0.3496, 0.4501, 0.5913], ["O", 0.9967, 0.6359, 0.9341], ["O", 0.5633, 0.2921, 0.0981], ["N", 0.2137, 0.8176, 0.387], ["O", 0.7406, 0.6209, 0.9887], ["Ge", 0.023, 0.1505, 0.0397], ["O", 0.2056, 0.5736, 0.8368], ["N", 0.9533, 0.5586, 0.1949], ["Hf", 0.1346, 0.1681, 0.6537], ["N", 0.2451, 0.0344, 0.6062], ["N", 0.3565, 0.2376, 0.2674], ["O", 0.7023, 0.0685, 0.0645], ["O", 0.4635, 0.2582, 0.5961], ["Ge", 0.9801, 0.0661, 0.3222], ["O", 0.8563, 0.5715, 0.7188], ["O", 0.3301, 0.8216, 0.6114], ["O", 0.0461, 0.0013, 0.7509], ["O", 0.5426, 0.4629, 0.6119], ["Hf", 0.841, 0.285, 0.4817], ["O", 0.6792, 0.3269, 0.3948], ["O", 0.907, 0.2063, 0.9379], ["Hf", 0.5135, 0.7757, 0.6381], ["O", 0.1685, 0.5231, 0.6124], ["O", 0.099, 0.7432, 0.6756], ["O", 0.4471, 0.0379, 0.0134], ["O", 0.7101, 0.3078, 0.8814], ["O", 0.8523, 0.4709, 0.4556], ["N", 0.1283, 0.1187, 0.3856]]}, "run_times": ["r²SCAN and HSE06 on the channel's crystal in our DFT code (8 atoms): 8 s on 16 vCPUs (Intel Xeon).", "melt, quench and vibrations of the glass with PET-MAD, 6 runs (104 atoms): 979 to 2,378 s each on 4 vCPUs (AMD EPYC, Intel Xeon).", "r²SCAN relaxation of the glass in our DFT code, 6 runs (104 atoms): 455 to 1,725 s each on 16 vCPUs (Intel Xeon).", "levels of the glass in our DFT code, once with HSE06 and twice with dielectric-dependent PBE0, 6 runs (104 atoms): 422 to 875 s each on 16 vCPUs (AMD EPYC, Intel Xeon).", "melt and quench of the insulator on the channel with PET-MAD, 10 runs (283 atoms): 790 to 2,731 s each on 16 vCPUs (AMD EPYC, Intel Xeon).", "r²SCAN relaxation of the stack in our DFT code, 10 runs (379 atoms): 293 to 1,492 s each on 16 vCPUs (Intel Xeon)."]}